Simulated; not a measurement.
{"formula": "BaZrO3", "space_group": "I4/mcm", "property": "phonon spectrum", "method": {"name": "harmonic phonons by finite displacements in r²SCAN", "program": "Our DFT code for the forces and phonopy 4.13 for the interpolation, with our own scripts for the force constants and sums", "known_error": "In our tests of r²SCAN on insulators without moments, the highest optical frequency at Γ, without any longitudinal shift, was typically 1.3% from the measured one (91 crystals) and the entropy at 298 K 1.2% (62), with nine in ten within about 6 and 4%, but one soft polar mode was 30% too low."}, "notes": ["The force constants are from frozen waves at 10 distinct wavevectors, on a superlattice that is at least 16 Å across.", "The LO–TO splitting is from Born charges and ε∞ found by perturbation theory in our DFT code with r²SCAN.", "The sums over the modes are given whether or not the crystal survives to each temperature, and leave out anharmonicity and thermal expansion.", "An instability between the calculated wavevectors could be missed, as could a weak one to a uniform strain.", "The Debye temperature is that of a Debye spectrum with the same mean frequency, and can lie far from the usual one, which rests on the sound waves.", "The dispersion's lines are in the reciprocal axes of the conventional cell, and run from Γ up to the wave that doubles the primitive cell. At ζ = 0 the longitudinal modes have their shift for that direction.", "Wavevectors q are in the reciprocal axes of the conventional cell.", "The remaining notes are on the crystal's structure and ground state.", "The gap in r²SCAN is typically 20 to 30% too narrow, by our tests."], "caution": "Some of these results are doubtful; see the notes after them.", "values": {"has_imaginary_modes": null, "highest_frequency_cm-1": 799, "optical_frequencies_at_gamma_cm-1": [6, 6, 32, 101, 101, 101, 106, 106, 106, 198, 198, 198, 200, 200, 201, 303, 303, 303, 367, 367, 368, 494, 494, 494, 532, 532, 799], "frequencies_at_zone_boundary_cm-1": {"q = (1/2, 1/2, 0)": [75, 82, 83, 84, 84, 87, 121, 121, 133, 143, 207, 207, 208, 208, 221, 236, 266, 266, 277, 278, 349, 349, 409, 436, 461, 479, 479, 542, 718, 769], "q = (0, 0, 1)": [80, 82, 83, 83, 83, 83, 121, 121, 135, 143, 202, 202, 213, 213, 221, 236, 265, 265, 278, 278, 348, 348, 409, 436, 461, 479, 479, 542, 718, 769], "q = (1/2, 0, 1/2)": [82, 82, 83, 83, 89, 89, 144, 144, 147, 147, 152, 152, 224, 224, 250, 250, 250, 250, 314, 314, 316, 316, 404, 404, 515, 515, 515, 515, 753, 753]}, "dispersion_cm-1": {"(ζ, 0, 0)": {"ζ = 0": [0, 0, 0, 6, 6, 32, 101, 101, 101, 105, 106, 135, 198, 198, 200, 200, 201, 303, 303, 303, 367, 367, 368, 382, 494, 494, 532, 532, 690, 799], "ζ = 1/2": [72, 74, 84, 88, 92, 101, 130, 134, 147, 147, 148, 187, 188, 229, 234, 244, 247, 277, 286, 298, 330, 338, 406, 411, 480, 509, 521, 525, 731, 768], "ζ = 1": [80, 82, 83, 83, 83, 83, 121, 121, 135, 143, 202, 202, 213, 213, 221, 236, 265, 265, 278, 278, 348, 348, 409, 436, 461, 479, 479, 542, 718, 769]}, "(ζ, ζ, 0)": {"ζ = 0": [0, 0, 0, 6, 6, 32, 101, 101, 101, 105, 106, 135, 198, 198, 200, 200, 201, 303, 303, 303, 367, 367, 368, 382, 494, 494, 532, 532, 690, 799], "ζ = 1/4": [54, 61, 63, 92, 92, 92, 107, 119, 119, 133, 135, 182, 202, 202, 220, 231, 233, 237, 300, 300, 356, 357, 389, 410, 487, 488, 510, 537, 707, 786], "ζ = 1/2": [75, 82, 83, 84, 84, 87, 121, 121, 133, 143, 207, 207, 208, 208, 221, 236, 266, 266, 277, 278, 349, 349, 409, 436, 461, 479, 479, 542, 718, 769]}, "(0, 0, ζ)": {"ζ = 0": [0, 0, 0, 6, 6, 32, 101, 101, 101, 105, 105, 136, 198, 198, 200, 200, 201, 303, 303, 303, 367, 367, 368, 383, 494, 494, 532, 532, 691, 799], "ζ = 1/2": [61, 61, 61, 92, 92, 92, 107, 119, 119, 133, 133, 182, 203, 203, 220, 232, 232, 235, 300, 300, 356, 356, 389, 410, 487, 487, 510, 537, 707, 785], "ζ = 1": [80, 82, 83, 83, 83, 83, 121, 121, 135, 143, 202, 202, 213, 213, 221, 236, 265, 265, 278, 278, 348, 348, 409, 436, 461, 479, 479, 542, 718, 769]}}, "density_of_states": {"bin_width_cm-1": 40, "percent_of_modes": [0, 5, 18, 11, 8, 9, 9, 7, 5, 2, 5, 2, 8, 4, 0, 0, 0, 1, 3, 2]}, "mean_frequency_cm-1": 279, "mean_frequency_by_element_cm-1": {"Ba": 96, "Zr": 231, "O": 357}, "debye_temperature_of_the_mean_frequency_K": 536, "widest_gap_cm-1": 148, "branch_groups": [{"branches": 24, "range_cm-1": [0, 436], "kinetic_energy_percent": {"O": 50, "Ba": 25, "Zr": 25}}, {"branches": 4, "range_cm-1": [461, 542], "kinetic_energy_percent": {"O": 99}}, {"branches": 2, "range_cm-1": [690, 799], "kinetic_energy_percent": {"O": 97}}], "zero_point_energy_meV_per_atom": 51.9, "vibrational_free_energy_meV_per_atom": {"50 K": 52, "100 K": 49, "200 K": 36, "298 K": 13, "600 K": -94, "1000 K": -292}, "vibrational_entropy_J_per_K_mol_atoms": {"50 K": 2.3, "100 K": 7.7, "200 K": 17.8, "298 K": 25.6, "600 K": 41.3, "1000 K": 53.6}, "isochoric_heat_capacity_J_per_K_mol_atoms": {"50 K": 4.9, "100 K": 11.1, "200 K": 17.8, "298 K": 20.8, "600 K": 23.7, "1000 K": 24.5}, "isochoric_specific_heat_at_298_K_J_per_g_K": 0.377, "mean_on_site_force_constant_N_per_m": {"Ba": 91, "Zr": 342, "O": 154}, "rms_displacement_along_one_axis_at_298_K_Å": null, "rms_displacement_along_one_axis_at_0_K_Å": null, "rms_displacement_by_axis_at_298_K_Å": null}, "measured": ["The measured heat capacity is 21.4 J/(K·mol of atoms), at 298 K, by adiabatic calorimetry, for the crystal whose published structure has space group Pm-3m (Ahrens and Maier, Thermochimica Acta, 2006).", "The measured standard entropy is 25.1 J/(K·mol of atoms), at 298 K, by adiabatic calorimetry, for the crystal whose published structure has space group Pm-3m (Ahrens and Maier, Thermochimica Acta, 2006).", "The measured highest infrared-active phonon that isn't an LO mode is 516 cm⁻¹, at room temperature, by infrared reflectivity, on a single crystal, for the crystal whose published structure has space group Pm-3m (Gim et al., arXiv:2206.14042, 2022).", "A measured heat capacity is at constant pressure, and so tends to lie above one at constant volume. It also includes any share of the spins and of the conduction electrons.", "A measured entropy includes any share of the spins and of the conduction electrons, and what expansion adds, which a value at a fixed volume leaves out.", "A measured frequency includes anharmonicity, which a harmonic one leaves out, and a mode that the measurement doesn't see can lie higher.", "Measured on BaZrO3 (Pm-3m): Debye temperature 544 K (from elastic constants, ultrasonic pulse echo).", "Measured on BaZrO3 (Pm-3m): heat capacity 24.31 cal/(mol K) (298 K).", "Measured on BaZrO3 (Pm-3m): heat capacity 100.7 J/(mol K) (300 K).", "Measured on BaZrO3 (cubic perovskite, Pm-3m): highest zone-centre phonon 516 cm⁻¹ (single crystal, infrared reflectivity with Kramers-Kronig analysis).", "Measured on BaZrO3 (Pm-3m): standard entropy 24.9 J/(K·mol of atoms) (298 K).", "Measured on BaZrO3 (Pm-3m): standard entropy 29.8 cal/(mol K) (298 K).", "Measured on BaZrO3 (cubic, Pm-3m): standard entropy 124.7 J/(mol K) (298 K)."], "structure": {"cell": {"a": 5.946, "c": 8.412}, "sites": [["Ba", "4b", 0, 0.5, 0.25], ["Zr", "4c", 0, 0, 0], ["O", "4a", 0, 0, 0.25], ["O", "8h", 0.2429, 0.7429, 0]], "relaxed_in": "r²SCAN", "starting_structure": "a calculated one from the Materials Project"}, "ground_state": {"method": "r²SCAN", "program": "our DFT code", "energy_above_hull_meV_per_atom": 0, "magnetic_order": "none"}, "repeats": [{"of": "harmonic phonons", "report": ["Where the record gives no value, any figure that this repeat has for it isn't a value either.", "VASP repeated the harmonic phonons with r²SCAN, on our DFT code's structure, at all its wavevectors. The Born charges and ε∞ are our DFT code's.", "Stability of the harmonic phonons in r²SCAN: no mode is imaginary at the wavevectors that were calculated, and the interpolation finds none between them, though it can miss a weak instability to a uniform strain. But the mode of 8 cm⁻¹ at Γ is within the calculation's noise of zero, and so might be imaginary.", "At Γ the optical modes are at 8 (×2), 34, 101 (×2), 102, 106 (×2), 107, 199 (×2), 199, 201 (×2), 202, 304, 304 (×2), 367 (×2), 368, 495 (×3), 532, 532 and 800 cm⁻¹. That is without the field of a longitudinal wave, which raises no mode above the highest. No mode elsewhere is higher.", "On the zone's boundary, where a wave doubles the cell, the lowest mode at each point is 75 cm⁻¹ at q = (1/2, 1/2, 0), 81 cm⁻¹ at q = (0, 0, 1) and 82 cm⁻¹ at q = (1/2, 0, 1/2). The softest has 66% of its kinetic energy on O and 34% on Ba. O moves furthest. Here q is in the reciprocal axes of the conventional cell.", "Branches, with each element's share of their kinetic energy: 24 from 0 to 436 cm⁻¹ (50% O, 25% Ba, 25% Zr); 4 from 461 to 542 cm⁻¹ (99% O); 2 from 691 to 800 cm⁻¹ (97% O). The widest gap between them spans 149 cm⁻¹. The lowest gap runs from 436 to 461 cm⁻¹, and the frequency of its upper edge is 1.06 times that of its lower edge.", "The mean frequency is 280 cm⁻¹. By element it is 96 for Ba, 232 for Zr and 357 for O. At 298 K the root-mean-square displacement along one axis, averaged over all directions, is 0.085 Å for Ba, 0.055 Å for Zr and 0.105 Å for O. No displacement here counts as a value, and each may be far off, since they rest on a mode that is too near zero beside the calculation's noise.", "The zero-point energy is 52.0 meV per atom, and the vibrational free energy, with it, is 13 meV per atom at 298 K, −93 at 600 K and −292 at 1000 K. At 298 K the entropy is 25.5 and the heat capacity at constant volume 20.8 J/(K·mol of atoms), which is 84% of 3R. These leave out anharmonicity and thermal expansion.", "For this check both codes moved the atoms by about 0.025 Å, and not the first run's 0.003, so our test by energy that the electrons kept their state is looser. VASP's energy at rest isn't tested, since the codes' energies can't be compared.", "VASP repeated the forces on our DFT code's structure."], "run_times": {"this_calculation": ["Our DFT code, r²SCAN single point, 25 runs: from 8 s (10 atoms, 4×4×4 k-mesh) to 28 s (20 atoms, 32 k-points) on 4 vCPUs (AMD EPYC), summing to 7.3 min.", "Our DFT code, r²SCAN single point, 30 runs (40 atoms, 16 k-points): 12 to 22 s each on 16 vCPUs (AMD EPYC), summing to 7.6 min.", "phonopy, phonon spectrum and thermal properties from given force constants (10 atoms): 5 s on 4 vCPUs (AMD EPYC)."]}}], "notes_on_the_results": {"notes": ["The mode of 6 cm⁻¹ at Γ is within the calculation's noise of zero, and so might be imaginary.", "The optical frequencies at Γ are without the shift of the longitudinal modes, which takes none above the highest.", "The zone's boundary is listed only where a wave doubles the cell. The softest mode there has 68% of its kinetic energy on O and 32% on Ba. O moves furthest.", "A mode at Γ or on the zone's boundary is too soft, beside the calculation's noise, to be sure of its frequency or that it's real, so the displacements are unsettled and may be far off, and the sums at 50 to 200 K are less sure than the rest."]}, "run_times": {"this_property": ["Our DFT code, r²SCAN single point, 26 runs: from 5 s (10 atoms, 4×4×4 k-mesh) to 23 s (20 atoms, 32 k-points) on 4 vCPUs (AMD EPYC), summing to 7.2 min.", "Our DFT code, r²SCAN single point, 30 runs (40 atoms, 16 k-points): 12 to 17 s each on 16 vCPUs (AMD EPYC), summing to 7.1 min.", "Our DFT code, r²SCAN DFPT permittivity and Born charges with their ground state (10 atoms, 75 k-points, further k-points of its own for the field's response): 11 s on 4 vCPUs (AMD EPYC).", "phonopy, phonon spectrum and thermal properties from given force constants (10 atoms): 3 s on 4 vCPUs (Intel Xeon).", "phonopy, phonon density of states from given force constants (10 atoms): 2 s on 4 vCPUs (AMD EPYC).", "phonopy, phonon dispersion from given force constants (10 atoms): 2 s on 4 vCPUs (AMD EPYC).", "Together these used 2.4 vCPU-hours."]}}